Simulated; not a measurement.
{"formula": "YRh2CuB", "space_group": "P4/mmm", "property": "relaxed structure and formation energy", "method": {"name": "r²SCAN", "program": "dft", "known_error": "On alloys and other crystals with few anions or none in our tests, it missed measured formation enthalpies by 0.05 eV per atom and volumes by 1.5% on average. Its competing phases and elements may have used any of our builds. Put on one zero, their energies agreed within 0.13 meV per atom in nine of ten, but about one magnetic run in fifty ended in another state."}, "notes": ["A learned potential took the relaxation's first steps, and DFT finished it. No distortion of lower symmetry was looked for, except any that an order of spins or orbitals brings, so the crystal may be unstable against one.", "The hull is built from a list of measured and predicted phases of these elements, in the same method. Most of those were relaxed by a learned potential and then loosely by DFT, which in a few left the potential's cell as it was.", "In our tests the cohesive energies of 22 transition metals missed by 0.4 eV per atom on average, and a compound carries its elements' errors in proportion.", "The states at the Fermi level are averaged over about 0.1 eV.", "The formation energy is relative to hcp Y (ferromagnetic in r²SCAN, unlike the real metal; the moments lower that metal by about 40 meV per Y atom), fcc Rh, fcc Cu and α-rhombohedral B.", "Our list of phases has no other structure of this formula, so none was compared."], "values": {"formation_energy_eV_per_atom": -0.607, "energy_above_hull_meV_per_atom": 60, "cohesive_energy_eV_per_atom": 5.62, "band_gap_eV": 0.0, "states_at_fermi_level_per_eV_per_atom": 0.29, "unenhanced_sommerfeld_coefficient_mJ_per_K2_per_mol_of_atoms": 0.68, "density_g_per_cm3": 8.52, "volume_Å3_per_atom": 14.39, "magnetic_order": "none", "dimensions_of_bonding": 3, "is_polar": false, "nearest_neighbours_Å": {"Cu–B": 2.05, "Rh–B": 2.1, "Y–Rh": 2.93}, "neighbours": {"Y": "8 Rh at 2.93 Å and 4 Cu at 2.96 Å [cuboctahedron]", "Rh": "2 B at 2.10 Å (180° apart), 4 Y at 2.93 Å, 4 Cu at 2.93 Å and 4 Rh at 2.96 Å", "Cu": "2 B at 2.05 Å (180° apart), 8 Rh at 2.93 Å and 4 Y at 2.96 Å", "B": "2 Cu at 2.05 Å and 4 Rh at 2.10 Å [BCu₂Rh₄ octahedron]"}, "lowest_mixture_of_other_formulas": [{"formula": "YRh3B", "space_group": "Pm-3m", "share_of_atoms": 0.6, "formation_energy_eV_per_atom": -0.828, "structure_is_from": "the Materials Project"}, {"formula": "YCu5", "space_group": "P6/mmm", "share_of_atoms": 0.24, "formation_energy_eV_per_atom": -0.194, "structure_is_from": "the Materials Project"}, {"formula": "YRhB2", "space_group": "Pnma", "share_of_atoms": 0.16, "formation_energy_eV_per_atom": -0.776, "structure_is_from": "our own calculations"}], "energy_above_that_mixture_meV_per_atom": 60}, "structure": {"cell": {"a": 4.192, "c": 4.094}, "sites": [["Y", "1a", 0, 0, 0], ["Rh", "2e", 0, 0.5, 0.5], ["Cu", "1c", 0.5, 0.5, 0], ["B", "1d", 0.5, 0.5, 0.5]], "relaxed_in": "r²SCAN", "before_relaxation": {"source": "a calculated one from the Alexandria database", "space_group": "P4/mmm", "cell": {"a": 4.229, "c": 4.127}, "sites": [["Y", "1a", 0, 0, 0], ["Rh", "2e", 0, 0.5, 0.5], ["Cu", "1c", 0.5, 0.5, 0], ["B", "1d", 0.5, 0.5, 0.5]]}}, "notes_on_the_results": {"notes": ["No lower state came from starting with parallel spins."]}, "run_times": {"relaxation_and_ground_state": ["The learned potential PET-MAD, first guess at the structure, which DFT may not use (5 atoms): 11 s on 4 vCPUs (Intel Xeon).", "r²SCAN single point, 5 runs (5 atoms): from 5 s (432 k-points, light settings) to 9 s (432 k-points, spin-polarised, light settings) on 4 vCPUs (Intel Xeon), summing to 37 s.", "r²SCAN relaxation (5 atoms, 588 k-points, 4 steps): 10 s on 4 vCPUs (Intel Xeon).", "r²SCAN single point with band energies (5 atoms, 588 k-points, bands at 270 k-points): 11 s on 4 vCPUs (Intel Xeon).", "Together these used 4.6 vCPU-minutes."]}}